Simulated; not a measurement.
{"formula": "KMg(NH)(NH2)", "space_group": "Pnma", "property": "effective masses", "method": {"name": "r²SCAN without spin–orbit coupling or phonons, as the bare bands' conductivity masses, averaged over each edge's carriers at 300 K", "program": "The DFT code and BoltzTraP2 26.3.1", "known_error": "In our tests against HSE06 with spin–orbit coupling, r²SCAN's mean masses were 8% off for the electrons of 12 semiconductors and 13% off for the holes of nine, which were mostly too light."}, "notes": ["A carrier's mass is the harmonic mean over directions.", "The distance to the next band is the least at one k-point, among the states within 0.1 eV of the edge.", "Values are capped at 50 mₑ. A heavier mass is only rough, and the interpolation's noise can make it far too light.", "The remaining notes are on the crystal's structure and ground state.", "The gap in r²SCAN is typically 20 to 30% too narrow, by our tests."], "values": {"electron_mass_mₑ": 0.43, "electron_masses_by_direction_mₑ": {"along c": 0.41, "along b": 0.44, "along a": 0.45}, "electron_density_of_states_mass_mₑ": 0.42, "effective_density_of_conduction_states_at_300_K_per_cm3": 6.9e+18, "conduction_bottom_at": "Γ", "distance_to_the_next_conduction_band_eV": 1.19, "hole_mass_mₑ": 1.9, "hole_masses_by_direction_mₑ": {"along b": 0.65, "along c": 48, "along a": "over 50"}, "hole_density_of_states_mass_mₑ": 5.8, "effective_density_of_valence_states_at_300_K_per_cm3": 3.5e+20, "valence_top_at": "Γ", "distance_to_the_next_valence_band_eV": 0.0}, "structure": {"cell": {"a": 9.435, "b": 3.649, "c": 9.783}, "sites": [["K", "4c", 0.2369, 0.25, 0.171], ["Mg", "4c", 0.4619, 0.25, 0.8959], ["N", "4c", 0.007, 0.25, 0.8108], ["N", "4c", 0.1245, 0.25, 0.4584], ["H", "4c", 0.2327, 0.25, 0.4597], ["H", "8d", 0.0431, 0.0328, 0.8659]], "relaxed_in": "r²SCAN", "starting_structure": "a calculated one from the Open Quantum Materials Database"}, "ground_state": {"method": "r²SCAN", "program": "dft", "energy_above_hull_meV_per_atom": 0, "magnetic_order": "none"}, "notes_on_the_results": {"notes": ["Holes, whose edge lies at Γ: 0.65 mₑ along b, 48.2 along c and 53 along a, with a harmonic mean of 1.90. Their density-of-states mass, with all bands and valleys, is 5.77 mₑ. At the edge's own wavevector, the next band lies 0.05 eV lower. Among the states within 0.1 eV of the edge, that vertical distance falls to zero.", "The remaining notes are on the crystal's structure and ground state.", "The crystal's relaxation began in space group P2_12_12_1 with 28 atoms in the primitive cell, and ended within 0.03 Å of the higher symmetry of space group Pnma."]}, "run_times": {"this_property": ["r²SCAN single point with band energies, 6 runs (28 atoms, 32 k-points): from 3 s (bands at 29 k-points) to 45 s (bands at 320 k-points) on 16 vCPUs, summing to 1.9 min.", "BoltzTraP2, band interpolation and Boltzmann transport (28 atoms, 5 bands, 363 irreducible k-points): 10 s on 4 vCPUs (AMD EPYC).", "Together these used 31 vCPU-minutes."]}}